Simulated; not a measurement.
{"formula": "NaV2O5", "space_group": "Pmmn", "property": "band gap and magnetic moments under pressure", "method": {"name": "r²SCAN+U (U = 1 eV on V), from cells of slightly less and more volume with the shape and atoms relaxed, at 0 K", "program": "dft", "known_error": "In our tests of r²SCAN on nine mostly stiff crystals without moments, the gap's dE/d ln V was on average 1.0 eV from the measured one and its dE/dP 7 meV per GPa, though a soft crystal's error per GPa can be many times that, and those tests say nothing of a magnet's slopes."}, "notes": ["The remaining notes are on the crystal's structure and ground state.", "r²SCAN+U can choose the wrong magnetic order, or give one to a crystal that really has none.", "A U can give moments to a compound with one d electron that really has none, as it does the metal SrVO₃, and VO₂, whose ions really pair."], "caution": "Some of these results are doubtful; see the notes after them.", "values": {"gap_slope_with_pressure_meV_per_GPa": 16.9, "gap_slope_with_log_volume_eV": -0.65, "least_direct_gap_slope_with_log_volume_eV": -0.67, "log_moment_slope_with_log_volume": 0.29, "hydrostatic_bulk_modulus_GPa": 38.8}, "structure": {"origin_choice": 2, "cell": {"a": 3.591, "b": 11.263, "c": 4.814}, "sites": [["Na", "2a", 0.25, 0.25, 0.1385], ["V", "4e", 0.25, 0.5989, 0.3915], ["O", "2b", 0.25, 0.75, 0.519], ["O", "4e", 0.25, 0.0721, 0.4863], ["O", "4e", 0.25, 0.6162, 0.0596]], "relaxed_in": "r²SCAN+U (U = 1 eV on V)", "starting_structure": "a measured one from the Crystallography Open Database"}, "ground_state": {"method": "r²SCAN+U", "program": "dft", "energy_above_hull_meV_per_atom": 0, "band_gap_eV": 0.91, "magnetic_order": "antiferromagnetic"}, "notes_on_the_results": {"notes": ["With 2% less and more volume (steps of 0.02 in ln V), and the shape and atoms relaxed, in the same magnetic order, the pressure changes by +0.82 and −0.74 GPa, which is a bulk modulus of 38.8 GPa. Each 1% of volume changes a by 0.00%, b by 0.11% and c by 0.89%.", "The r²SCAN+U gap changes by +13 meV when squeezed and by −13 meV when stretched, so dE/d ln V is −0.65 eV and dE/dP is 16.9 meV per GPa.", "The gap stays direct, so the least direct gap has nearly the same slope.", "The integral of the spin density's size, which is 0.19 μB per atom, changes by −0.59% when squeezed and by +0.55% when stretched, so d ln m/d ln V is 0.29.", "A small strain leads to a lower energy, so the structure may be unstable, and these results are for it with its symmetry kept.", "A slope of under 1 eV in the volume is within the method's error, so even its sign is unsure."]}, "run_times": {"this_property": ["r²SCAN+U relaxation in a fixed cell, 7 runs (32 atoms, 108 k-points, spin-polarised): from 42 s (1 step) to 99 s (6 steps) on 16 vCPUs (AMD EPYC), summing to 8.1 min.", "r²SCAN+U single point with band energies, 3 runs (32 atoms, 108 k-points, bands at 37 k-points, spin-polarised): 32 to 46 s each on 16 vCPUs (AMD EPYC), summing to 1.9 min.", "Together these used 2.7 vCPU-hours."]}}